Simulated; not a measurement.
{"formula": "Co3N", "space_group": "P6_322", "property": "magnetic moments under pressure", "method": {"name": "r²SCAN, from cells of slightly less and more volume with the shape and atoms relaxed, at 0 K", "program": "dft", "known_error": "In our tests of r²SCAN on three strongly magnetic metals, the net moment's fall with pressure was within 12% of the measured one in two of them, but three times too small in YFe₂, and in 29 crystals whose d ln m/d ln V was 1 or more, another meta-GGA found no magnetic order in half, and typically differed by a factor of two in the rest."}, "notes": ["The remaining notes are on the crystal's structure and ground state.", "r²SCAN can give a metal moments that are too large, or that the real one lacks, and can choose the wrong order.", "r²SCAN puts the magnetic metals Cr, Fe and Co too low in energy beside many of their compounds, so this crystal's energy above the hull may be too high."], "caution": "The crystal's structure or ground state is in some doubt; see the notes after the results.", "structure": {"cell": {"a": 4.538, "c": 4.339}, "sites": [["Co", "6g", 0.3263, 0, 0], ["N", "2c", "1/3", "2/3", 0.25]], "relaxed_in": "r²SCAN", "starting_structure": "a calculated one from the Materials Cloud three-dimensional crystals database, as copied in the data set Massive Atomic Diversity"}, "values": {"log_moment_slope_with_log_volume": 1.43, "hydrostatic_bulk_modulus_GPa": 202}, "ground_state": {"method": "r²SCAN", "program": "dft", "energy_above_hull_meV_per_atom": 174, "magnetic_order": "antiferromagnetic"}, "notes_on_the_results": {"notes": ["With 2% less and more volume (steps of 0.02 in ln V), and the shape and atoms relaxed, in the same magnetic order, the pressure changes by +4.27 and −3.82 GPa, which is a bulk modulus of 202 GPa. Each 1% of volume changes a by 0.36% and c by 0.28%.", "The integral of the spin density's size, which is 1.14 μB per atom, changes by −2.85% when squeezed and by +2.86% when stretched, so d ln m/d ln V is 1.43.", "The remaining notes are on the crystal's structure and ground state.", "In its magnetic order, a distortion shifts atoms by up to 0.03 Å, which is averaged out in the structure that is given."]}, "run_times": {"this_property": ["r²SCAN relaxation in a fixed cell, 5 runs (16 atoms, 600 k-points, spin-polarised): from 66 s to 2.2 min (both of those: 3 steps) on 16 vCPUs (AMD EPYC), summing to 8.3 min."]}}